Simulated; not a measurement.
{"formula": "Ti5V", "space_group": "Amm2", "property": "magnetic ground state among collinear orders", "method": {"name": "r²SCAN", "program": "dft", "known_error": "On metals of V to Ni other than oxides and halides in our tests, it told rightly whether a magnet has a net moment or is an antiferromagnet in 82 of 96, made strong magnets' net moments 14% too large on average, and gave moments to 13 of 22 that have no magnetic order. Its competing phases and elements may have used any of our builds. Put on one zero, their energies agreed within 0.13 meV per atom in nine of ten, but about one magnetic run in fifty ended in another state."}, "notes": ["The moments are spins alone, and a site's is that within a sphere whose radius is about 0.4 of its atom's shortest bond.", "A label such as Ti3 counts that element's sites, in the structure's order.", "Plain r²SCAN's moments in the antiferromagnetic metals that we tested were about right where the measured ones are large, but 1 to 2 μB too high where those are about 2 μB or less. Plain r²SCAN also gives moments, small or large, to many metals that have no magnetic order."], "caution": "Some of these results are doubtful; see the notes after them.", "structure": {"cell": {"a": 4.328, "b": 10.041, "c": 4.702}, "sites": [["Ti", "2a", 0, 0, 0], ["Ti", "4d", 0, 0.1615, 0.4945], ["Ti", "4e", 0.5, 0.1631, 0.9329], ["V", "2b", 0.5, 0, 0.4359]], "relaxed_in": "r²SCAN", "starting_structure": "a calculated one from the Open Quantum Materials Database"}, "values": {"magnetic_order": "antiferromagnetic", "kind_of_order_is_decided_in_this_method": true, "net_moment_μB_per_formula_unit": 0.0, "site_moments_μB": {"Ti3": [0.53, -0.53], "Ti1": [1.01, -1.01], "Ti2": [0.08, -0.08], "V": [1.99, -1.99]}, "list_of_orders": [{"order": "spins opposed in all of the Ti–V pairs at 2.77 Å, all of the Ti–Ti pairs at 3.08 Å, none of the V–V pairs at 4.33 Å and 2/3 at 5.28 Å (0.3 μB on only 2/3 of the Ti)", "energy_meV_per_magnetic_atom": -3.0}, {"order": "parallel spins (no moment on Ti)", "energy_meV_per_magnetic_atom": 0}, {"order": "spins opposed in all of the V–V pairs at 4.33 Å and 2/3 at 5.28 Å (no moment on Ti and 1.6 μB on V)", "energy_meV_per_magnetic_atom": 42}]}, "ground_state": {"method": "r²SCAN", "program": "dft", "energy_above_hull_meV_per_atom": 47}, "notes_on_the_results": {"notes": ["By their coarse meshes of k-points, the list's energies can be several meV off.", "The crystal's relaxation began in space group P-62m with 6 atoms in the primitive cell, and didn't keep that symmetry.", "Spins are opposed in all of the Ti1–V pairs at 2.98 Å and in all at 3.42 Å. The spins form alternating (001) layers, 2.4 Å apart. In the usual hexagonal axes of the undistorted crystal, they are (110) layers.", "This is the lowest state found from 15 collinear starts. The list's distances and energies, per magnetic atom, are from rougher runs with fewer k-points, on one structure from earlier in the search, far from the final one. The order that ends lowest has all of Ti–V at 2.77 Å, none of V–V at 4.33 Å and 2/3 at 5.28 Å opposed. With the two compared states relaxed and with the full k-points, this state lies 120 meV per magnetic atom below parallel spins. The list leaves out further states, from +65 up. The atoms that count as magnetic here are 1/5 of the Ti and all of the V.", "This order ends lower than any in the list, after a relaxation that strains the crystal by up to 11.6% and shifts atoms by up to 0.29 Å.", "This order's structure is far from that of the state with which it's compared, and no relaxation from it ended with parallel spins, so their difference needn't be a coupling of the spins."]}}